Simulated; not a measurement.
{"formula": "La2RhTe", "space_group": "P2_1/m", "property": "Bader charges", "method": {"name": "r²SCAN+rVV10, with Bader's analysis of the density", "program": "our DFT code", "known_error": "In our tests on over 100 crystals, our DFT code's and VASP's mean charges of an element differed by 0.01 e in the median, and by about 0.3 e at most, in perchlorates, where our DFT code's match a calculation with all the electrons."}, "notes": ["Sites are numbered by element in the order of the structure's list, and are given only where an element's atoms differ by 0.05 e or more.", "A Bader charge is not an oxidation state: in a salt it's usually smaller, and in an alloy it also counts how the atoms share the space.", "Our own script averages the atoms' charges, and gives any maximum of the density on a bond between two like atoms of a non-metal or metalloid to those atoms.", "Electrons between the atoms, as in an electride, count as an atom's unless the density has a maximum there.", "The values leave out spin–orbit coupling."], "values": {"mean_charges_e": {"La": 1.43, "Rh": -1.63, "Te": -1.24}, "charges_of_unlike_sites_e": {"La1": 1.37, "La2": 1.5}, "mean_basin_volumes_Å3": {"La": 23.5, "Rh": 29.8, "Te": 40.3}}, "structure": {"cell": {"a": 6.271, "b": 4.296, "c": 8.747, "beta": 96.48}, "sites": [["La", "2e", 0.21, 0.25, 0.1249], ["La", "2e", 0.2849, 0.25, 0.7046], ["Rh", "2e", 0.6893, 0.25, 0.0729], ["Te", "2e", 0.7662, 0.25, 0.5889]], "relaxed_in": "r²SCAN+rVV10", "starting_structure": "a calculated one from the Alexandria database"}, "ground_state": {"method": "r²SCAN+rVV10", "program": "our DFT code", "energy_above_hull_meV_per_atom": 61, "magnetic_order": "none"}, "run_times": {"this_property": ["Our DFT code, r²SCAN+rVV10 single point with Bader charges (8 atoms, 384 k-points): 15 s on 16 vCPUs (AMD EPYC)."]}}